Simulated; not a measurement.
{"formula": "C6H8Cl3NO", "space_group": "P2_1/c", "property": "spin–orbit splittings at the band edges", "method": {"name": "r²SCAN with spin–orbit coupling", "program": "dft", "known_error": "In our tests on 11 semiconductors with no atom heavier than tellurium, r²SCAN's split-off energies were typically 5% under the measured ones (in Carrier and Wei, arXiv:cond-mat/0403409), while its gaps are usually too narrow, and its spin splittings have had only one test against measurement (Sakano et al., arXiv:1205.3005)."}, "notes": ["The bands, and so the gap, were made self-consistent with spin–orbit coupling, with no atom moved.", "The crystal has an inversion, which with time reversal keeps every level twofold, so no band's spins are split.", "Coordinates of k are in the reciprocal axes of the conventional cell.", "The remaining notes are on the crystal's structure and ground state.", "In a crystal of molecules, the gap in r²SCAN+rVV10 was typically 35 to 45% narrower than by G₀W₀ in our tests."], "values": {"r²SCAN_gap_without_the_coupling_eV": 3.83, "r²SCAN_gap_with_the_coupling_eV": 3.83, "valence_top_at": "zone-boundary point k = (0.5, 0, 0)", "conduction_bottom_at": "zone-boundary point k = (0.5, 0.5, −0.5)", "valence_spin_splitting_meV": 0, "valence_spin_splitting_coefficient_α_eV_Å": 0, "conduction_spin_splitting_meV": 0, "conduction_spin_splitting_coefficient_α_eV_Å": 0}, "structure": {"cell": {"a": 7.527, "b": 6.321, "c": 19.809, "beta": 106.3}, "sites": [["C", "4e", 0.1411, 0.1709, 0.4367], ["C", "4e", 0.1719, 0.1974, 0.5086], ["C", "4e", 0.2039, 0.5108, 0.9109], ["C", "4e", 0.2626, 0.0411, 0.5547], ["C", "4e", 0.2947, 0.6682, 0.9565], ["C", "4e", 0.3223, 0.6405, 0.0282], ["H", "4e", 0.0366, 0.5925, 0.8132], ["H", "4e", 0.1241, 0.1609, 0.0289], ["H", "4e", 0.1903, 0.0968, 0.3097], ["H", "4e", 0.2631, 0.6551, 0.825], ["H", "4e", 0.2842, 0.0606, 0.6107], ["H", "4e", 0.3443, 0.6916, 0.436], ["H", "4e", 0.3434, 0.5469, 0.2804], ["H", "4e", 0.513, 0.6998, 0.298], ["O", "4e", 0.3994, 0.6663, 0.3103], ["N", "4e", 0.1724, 0.5401, 0.8361], ["Cl", "4e", 0.0234, 0.1373, 0.879], ["Cl", "4e", 0.2224, 0.2252, 0.7212], ["Cl", "4e", 0.4344, 0.6647, 0.586]], "relaxed_in": "r²SCAN+rVV10", "starting_structure": "a measured one from the Crystallography Open Database"}, "ground_state": {"method": "r²SCAN+rVV10", "program": "dft", "energy_above_hull_meV_per_atom": 184, "magnetic_order": "none"}, "notes_on_the_results": {"notes": ["Without the coupling, neither edge is a threefold level that lies clear of the other bands, so no split-off energy is given."]}, "run_times": {"this_property": ["r²SCAN single point, 2 runs (76 atoms): 13 s (12 k-points) and 32 s (50 k-points) on 16 vCPUs (Intel Xeon).", "r²SCAN single point with band energies, 3 runs (76 atoms, 12 k-points): from 26 s (bands at 17 k-points) to 58 s (bands at 54 k-points) on 16 vCPUs (Intel Xeon), summing to 2.1 min.", "r²SCAN+SOC single point with band energies (76 atoms, 12 k-points, with a search for the band edges over many further k-points): 79 s on 16 vCPUs (Intel Xeon).", "Together these used 67 vCPU-minutes."]}}